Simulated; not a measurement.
{"formula": "In2Ga5Sn2", "space_group": "C2/m", "property": "orbital make-up of the electronic states", "method": {"name": "r²SCAN, with Löwdin's projections of the states", "program": "our DFT code", "known_error": "In our tests on 61 crystals, our DFT code and VASP agreed within 0.05 eV on a centre and 1 point on a share nine times in ten, but another choice of orbitals often changes a share by 10 to 60% of itself, and typically moves a centre by 0.1 eV, or by 0.3 for an early metal's d and 0.7 for a metal's p."}, "notes": ["Our DFT code projects the states on free atoms' orbitals, made orthogonal by Löwdin's method, and our own script averages over energy, so counts and shares are approximate.", "A shell's centre is the mean energy of the middle 80% of its filled states, over all its element's atoms, and its marks are the means around their 10% and 90% points. Its count includes its share of the bonds, so a formally empty shell has one too.", "Energies are from the Fermi level, and states are counted down to −17 eV. A shell may have gaps between its marks, so its centre is a mean and needn't be a level. Weight in a distant band can pull a mark far out, and the centre too.", "Densities of states are of both spins, and are converged to about 5%, except beside narrow peaks and in dips. Those at the Fermi level are averaged over about 0.1 eV, so beside a steep edge they take in its tail.", "The rest of the states lies in shells that aren't named, such as most elements' outer s, or in no orbital, as between the atoms.", "These states are calculated without spin–orbit coupling, which would split In 5p and Sn 5p.", "The remaining notes are on the crystal's structure and ground state.", "r²SCAN puts grey tin, the reference for Sn, about 0.1 eV per atom too far below white tin, the metal (against the real difference in Mehl et al., arXiv:2010.07168). So a metal's formation energy can be about 0.1 eV too high for each Sn atom, as our fit to measured intermetallics also finds, with a wide scatter. That changes its energy above the hull only where elemental Sn is a competing phase."], "values": {"filled_shells": {"In 5s": {"electrons_per_atom": 1.3, "centre_eV": -4.45, "lower_mark_eV": -8.7, "upper_mark_eV": -0.9}, "In 5p": {"electrons_per_atom": 1.6, "centre_eV": -4.16, "lower_mark_eV": -9.3, "upper_mark_eV": -0.7}, "Ga 4s": {"electrons_per_atom": 1.2, "centre_eV": -5.77, "lower_mark_eV": -9.8, "upper_mark_eV": -1.5}, "Ga 4p": {"electrons_per_atom": 1.9, "centre_eV": -3.92, "lower_mark_eV": -8.8, "upper_mark_eV": -0.7}, "Sn 5s": {"electrons_per_atom": 1.5, "centre_eV": -6.52, "lower_mark_eV": -10.1, "upper_mark_eV": -2.0}, "Sn 5p": {"electrons_per_atom": 2.2, "centre_eV": -3.2, "lower_mark_eV": -8.2, "upper_mark_eV": -0.6}}, "states_at_the_fermi_level_per_eV_per_atom": 0.39, "mean_states_per_eV_per_atom_in_ranges_from_the_fermi_level": {"−1.5 to 0 eV": 0.41, "−0.3 to 0 eV": 0.38, "0 to 0.3 eV": 0.39, "0 to 1.5 eV": 0.43}, "shares_at_the_fermi_level_percent": {"Ga 4p": 39, "Sn 5p": 22, "In 5p": 13, "Ga 4s": 12, "In 5s": 7, "Sn 5s": 5, "the rest": 2}, "states_at_the_fermi_level_per_eV_per_atom_of_its_element": {"In 5s": 0.12, "In 5p": 0.23, "Ga 4s": 0.083, "Ga 4p": 0.27, "Sn 5s": 0.08, "Sn 5p": 0.38}}, "structure": {"cell": {"a": 15.873, "b": 6.663, "c": 9.415, "beta": 126.43}, "sites": [["In", "4i", 0.1465, 0, 0.6183], ["In", "4i", 0.3899, 0, 0.9592], ["Ga", "4e", 0.25, 0.25, 0], ["Ga", "8j", 0.0414, 0.1993, 0.7576], ["Ga", "8j", 0.1509, 0.3009, 0.3644], ["Sn", "2a", 0, 0, 0], ["Sn", "2d", 0, 0.5, 0.5], ["Sn", "4i", 0.2482, 0, 0.271]], "relaxed_in": "r²SCAN", "starting_structure": "a calculated one from the Alexandria database"}, "ground_state": {"method": "r²SCAN", "program": "our DFT code", "energy_above_hull_meV_per_atom": 108, "magnetic_order": "none"}, "notes_on_the_results": {"notes": ["Within 1.5 eV of the Fermi level the density of states, per eV and atom and averaged over about 0.1 eV, is highest (0.48) at +1.25 eV. Within 1.5 eV of the Fermi level it is lowest (0.38) at −0.20 eV."]}, "run_times": {"this_property": ["Our DFT code, r²SCAN single point with density of states (18 atoms, 7×7×7 k-mesh, 12×12×12 k-mesh for the density of states): 3.4 min on 16 vCPUs (Intel Xeon)."]}}